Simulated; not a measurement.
{"formula": "TaNiB", "space_group": "Pnma", "property": "Bader charges", "method": {"name": "r²SCAN, with Bader's analysis of the density", "program": "our DFT code", "known_error": "In our tests on over 100 crystals, our DFT code's and VASP's mean charges of an element differed by 0.01 e in the median, and by about 0.3 e at most, in perchlorates, where our DFT code's match a calculation with all the electrons."}, "notes": ["A Bader charge is not an oxidation state: in a salt it's usually smaller, and in an alloy it also counts how the atoms share the space.", "Our own script averages the atoms' charges, and gives any maximum of the density on a bond between two like atoms of a non-metal or metalloid to those atoms.", "Electrons between the atoms, as in an electride, count as an atom's unless the density has a maximum there.", "The values leave out spin–orbit coupling."], "values": {"mean_charges_e": {"Ta": 1.46, "Ni": -0.35, "B": -1.11}, "mean_basin_volumes_Å3": {"Ta": 12.1, "Ni": 10.7, "B": 9.8}}, "structure": {"cell": {"a": 5.826, "b": 3.305, "c": 6.756}, "sites": [["Ta", "4c", 0.0291, 0.25, 0.1787], ["Ni", "4c", 0.1411, 0.25, 0.5569], ["B", "4c", 0.2614, 0.25, 0.8756]], "relaxed_in": "r²SCAN", "starting_structure": "a calculated one from the Open Quantum Materials Database"}, "ground_state": {"method": "r²SCAN", "program": "our DFT code", "energy_above_hull_meV_per_atom": 0, "magnetic_order": "none"}, "run_times": {"this_property": ["Our DFT code, r²SCAN single point with Bader charges (12 atoms, 660 k-points): 54 s on 4 vCPUs (AMD EPYC)."]}}